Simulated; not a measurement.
{"material": "amorphous SiO₂/largely crystalline HfO₂ with an oxide layer of 50% Ba and 50% Yb", "family": "dipole layers between amorphous silica and largely crystalline hafnia", "design": {"dopant": "Ba", "codopant": "Yb", "share": 50}, "added_cations_1e14_per_cm2": {"Ba": 3.63, "Yb": 3.63}, "method": "Learned potentials made this structure. NEP89 quenched the two films, and PET-MAD relaxed them, and then, with every mass set to 25 u, melted the middle of the stack at 5000 K, held it at 3200 K for 4.5 ps, cooled it to 1400 K in 9 ps and then to 100 K, and relaxed it. r²SCAN in VASP at 420 eV (PAW, Γ point, dipole correction) then relaxed it for up to 12 steps, towards 0.12 eV/Å. Atoms tagged 0 stayed where the potentials put them, and those tagged 2 moved as one body. A threshold shift is the vacuum step of a blank, which is the same stack with a layer of HfO₂, less this stack's. The learned potential is poor for open 4f shells, so it melted Lu in place of Yb, and only the DFT relaxation tells the two apart. There Yb is trivalent, with its 4f electrons held in the core, so their levels are left out of the gap. Our DFT code has no PAW file of Eu, Gd or Yb with 4f in the core, so VASP calculated these cells. The undoped ones are our DFT code's.", "check_against_measurements": "This method missed its check: for six elements, differences between mean shifts were 0.32 V off, where 0.25 was allowed and predicting no change gives 0.44. That supports a large change's direction, and not its size. The other quantities are unchecked. No measured shift was compared for Ba. No measured shift was compared for Yb.", "limits": "There is no silicon channel, gate metal or fixed charge, and the layer was put at the interface by hand. The potentials have no explicit long-range electrostatics. PET-MAD's energies favour large dipoles more than r²SCAN's do, so it probably exaggerates differences between layers. The slab's free faces can set its gap. The melt's height is fixed by an assumed volume for each oxide, which the added thickness mostly repeats.", "note": "This is one small glass. Its step scatters from glass to glass by 0.6 to 1.2 V, depending on the layer, so only the mean of many is a prediction. A state's shares are of its weight inside VASP's PAW spheres, and another division would give other shares.", "zero_of_the_shifts": "The blank only adds HfO₂ to HfO₂, which should shift nothing, yet its vacuum step lies 0.26 ± 0.05 V from that of the stack with no layer, for an unknown cause. So the zero of these shifts is unsure by about that much, and those from the blank were mostly more negative than the measured ones.", "threshold_shift_of_all_cells_V": {"mean": -0.922, "standard_error": 0.08, "cells": 127, "mean_from_the_stack_with_no_layer": -0.654}, "r2SCAN": {"vacuum_step_hafnia_less_silica_eV": -0.987, "slab_gap_eV": 3.95, "highest_filled_state_shares": {"O": 0.85, "Si": 0.0, "Hf": 0.05, "Ba": 0.0, "Yb": 0.1}, "lowest_empty_state_shares": {"O": 0.14, "Si": 0.0, "Hf": 0.83, "Ba": 0.02, "Yb": 0.01}, "threshold_shift_V": -0.936, "largest_force_left_eV_per_angstrom": 0.068, "dopants": {"Ba": {"effective_coordination_number": 5.15, "oxygen_bond_angstrom": 2.711, "share_of_its_oxygens_on_Si": 0.26, "share_of_its_oxygens_on_Hf": 0.74}, "Yb": {"effective_coordination_number": 5.6, "oxygen_bond_angstrom": 2.225, "share_of_its_oxygens_on_Si": 0.53, "share_of_its_oxygens_on_Hf": 0.41}}, "Si_O_Si_bridges": 44, "oxygens_on_one_Si": 8, "O_O_bonds": 0}, "structure_from_the_learned_potentials": {"cell_angstrom": [10.5, 10.5, 30.0], "elements": "O O O O O Si O Si O O O O Si O Si O Si O Si O O O O Si O Si Si Si O Si O O O Si O Si Si O Si Si O O Si O O Si O Si O O O O O O O Si Si O O O O Si O O O O O O Si O O Si O O O O Hf O Hf Hf Hf Hf O O O O O O O Hf O O O O O O Hf O Hf Hf O O O O O O Hf O O O O Hf O Hf O O O Hf O Hf O O O O Hf O O O O O Hf Hf Hf O O Hf Hf O O Hf O Hf Hf Hf Ba O O Yb O Yb O O Ba Yb O Yb Ba O O O O Ba", "tags": "111010001010100110011111111010010001111111010010001100111010000001000010112111222221212221211121221211112122112121212222221122122212111112112112111111111111111111", "positions_angstrom": [[4.12, 1.713, 10.666], [2.797, 7.801, 10.246], [6.178, 5.703, 11.607], [7.817, 4.798, 8.255], [0.177, 4.38, 12.327], [1.522, 1.25, 6.504], [5.402, 3.393, 7.998], [4.64, 0.647, 6.635], [6.244, 0.084, 12.882], [2.52, 8.545, 5.684], [4.178, 4.7, 10.022], [1.077, 5.396, 6.984], [4.383, 0.424, 9.693], [9.558, 6.74, 8.216], [8.636, 4.002, 7.098], [9.358, 1.02, 9.391], [3.083, 7.722, 11.865], [3.071, 0.876, 6.39], [10.462, 2.067, 8.857], [1.634, 7.968, 12.524], [0.43, 7.777, 14.726], [7.682, 6.951, 9.894], [3.838, 1.62, 13.398], [9.15, 4.827, 11.981], [0.766, 1.752, 12.586], [1.05, 8.896, 13.738], [6.428, 9.655, 11.572], [1.106, 8.886, 6.401], [8.612, 6.348, 12.337], [4.436, 5.568, 6.003], [0.708, 10.421, 5.941], [0.584, 2.826, 10.146], [4.964, 9.688, 6.001], [10.241, 6.297, 6.796], [1.336, 2.779, 5.898], [9.989, 0.849, 13.071], [4.682, 5.114, 11.474], [7.778, 9.882, 10.678], [3.767, 2.457, 12.058], [8.206, 0.93, 10.508], [3.66, 6.164, 12.144], [9.197, 4.876, 10.355], [2.011, 4.146, 6.531], [8.825, 1.247, 12.028], [1.316, 8.785, 8.028], [4.153, 4.334, 8.482], [2.491, 3.42, 11.872], [5.995, 3.208, 6.473], [0.04, 7.7, 6.018], [4.352, 5.691, 7.623], [9.555, 1.411, 14.509], [2.08, 9.951, 14.388], [7.597, 3.036, 6.368], [9.241, 5.176, 6.129], [2.91, 10.278, 9.484], [0.937, 3.097, 11.68], [7.328, 6.841, 11.445], [9.753, 3.099, 7.839], [6.715, 8.139, 12.138], [5.626, 4.54, 5.608], [3.855, 8.33, 7.923], [4.02, 8.399, 6.293], [4.667, 7.1, 5.557], [5.421, 1.825, 5.869], [1.115, 1.322, 8.049], [5.253, 9.819, 10.477], [2.792, 3.655, 7.884], [5.012, 0.698, 8.219], [2.661, 8.774, 8.945], [3.067, 4.83, 5.489], [4.917, 3.676, 12.279], [8.626, 5.834, 9.184], [7.642, 0.208, 18.553], [10.135, 7.015, 17.328], [2.258, 2.007, 24.51], [5.533, 3.243, 20.138], [3.895, 9.727, 20.242], [8.239, 5.603, 15.231], [7.507, 8.404, 24.083], [2.256, 5.818, 22.988], [0.507, 8.406, 24.086], [0.507, 3.154, 24.085], [7.508, 6.931, 22.695], [0.347, 3.049, 18.957], [0.506, 9.656, 22.501], [0.228, 4.399, 15.432], [0.508, 1.683, 22.695], [5.758, 7.259, 24.509], [0.508, 4.406, 22.503], [5.895, 6.498, 18.821], [9.255, 9.698, 24.456], [5.74, 5.778, 20.871], [2.103, 5.649, 20.792], [9.625, 10.235, 16.956], [9.256, 2.007, 24.509], [9.262, 0.346, 20.866], [4.008, 8.404, 24.086], [7.506, 1.682, 22.695], [2.213, 1.79, 19.043], [5.756, 5.818, 22.987], [7.491, 8.795, 16.196], [2.261, 0.438, 20.913], [4.115, 5.462, 18.704], [0.668, 0.472, 18.848], [2.257, 7.258, 24.511], [4.622, 8.419, 18.839], [5.756, 0.569, 22.985], [9.257, 7.257, 24.511], [4.28, 8.576, 15.72], [3.865, 0.584, 18.838], [4.005, 4.404, 22.504], [0.593, 9.651, 20.388], [7.506, 9.655, 22.499], [9.345, 1.52, 18.598], [4.005, 9.654, 22.502], [6.938, 2.332, 14.784], [2.254, 9.699, 24.459], [2.256, 0.569, 22.986], [0.507, 6.932, 22.696], [9.257, 0.57, 22.984], [5.757, 2.008, 24.51], [5.756, 4.45, 24.461], [5.788, 10.412, 20.83], [9.304, 5.247, 20.809], [7.507, 3.154, 24.086], [4.007, 1.682, 22.696], [7.201, 5.05, 18.622], [4.006, 6.931, 22.699], [7.505, 4.405, 22.502], [2.254, 4.449, 24.462], [7.392, 4.178, 20.374], [9.257, 5.818, 22.986], [7.611, 9.728, 20.289], [8.335, 2.606, 19.873], [7.164, 8.173, 18.93], [8.919, 8.576, 17.695], [4.006, 4.471, 20.412], [9.256, 4.448, 24.459], [2.152, 8.56, 19.875], [5.622, 9.005, 17.084], [5.757, 9.7, 24.458], [0.595, 4.377, 20.458], [10.044, 6.212, 15.547], [4.007, 3.154, 24.087], [1.654, 2.142, 15.343], [9.522, 8.647, 19.65], [6.979, 1.927, 10.529], [4.258, 10.093, 14.201], [10.304, 9.777, 13.089], [6.72, 2.27, 12.694], [8.22, 3.829, 12.818], [5.732, 6.884, 16.917], [5.522, 2.459, 17.612], [8.68, 3.485, 15.121], [5.687, 0.286, 16.125], [7.893, 0.514, 15.821], [2.52, 7.276, 17.698], [4.126, 8.666, 12.625], [2.449, 3.165, 20.461], [2.877, 2.595, 17.402], [8.592, 2.314, 16.942], [6.025, 6.717, 14.534]]}, "structure_after_r2SCAN": {"cell_angstrom": [10.5, 10.5, 30.0], "elements": "O O O O O Si O Si O O O O Si O Si O Si O Si O O O O Si O Si Si Si O Si O O O Si O Si Si O Si Si O O Si O O Si O Si O O O O O O O Si Si O O O O Si O O O O O O Si O O Si O O O O Hf O Hf Hf Hf Hf O O O O O O O Hf O O O O O O Hf O Hf Hf O O O O O O Hf O O O O Hf O Hf O O O Hf O Hf O O O O Hf O O O O O Hf Hf Hf O O Hf Hf O O Hf O Hf Hf Hf Ba O O Yb O Yb O O Ba Yb O Yb Ba O O O O Ba", "tags": "111010001010100110011111111010010001111111010010001100111010000001000010112111222221212221211121221211112122112121212222221122122212111112112112111111111111111111", "positions_angstrom": [[4.161, 1.677, 10.703], [2.773, 7.805, 10.252], [6.177, 5.672, 11.622], [7.817, 4.798, 8.255], [0.208, 4.416, 12.309], [1.522, 1.25, 6.504], [5.402, 3.393, 7.998], [4.64, 0.647, 6.635], [6.211, 0.074, 12.867], [2.52, 8.545, 5.684], [4.191, 4.684, 10.024], [1.077, 5.396, 6.984], [4.404, 0.405, 9.701], [9.558, 6.74, 8.216], [8.636, 4.002, 7.098], [9.382, 0.993, 9.389], [3.06, 7.705, 11.874], [3.071, 0.876, 6.39], [10.462, 2.067, 8.857], [1.614, 7.918, 12.551], [0.284, 7.804, 14.694], [7.667, 6.929, 9.91], [3.751, 1.61, 13.42], [9.167, 4.822, 11.986], [0.73, 1.785, 12.58], [0.985, 8.884, 13.716], [6.417, 9.617, 11.576], [1.106, 8.886, 6.401], [8.621, 6.336, 12.356], [4.436, 5.568, 6.003], [0.708, 10.421, 5.941], [0.571, 2.843, 10.134], [4.964, 9.688, 6.001], [10.241, 6.297, 6.796], [1.336, 2.779, 5.898], [9.965, 0.856, 13.058], [4.678, 5.093, 11.485], [7.778, 9.842, 10.686], [3.749, 2.434, 12.071], [8.21, 0.886, 10.484], [3.65, 6.147, 12.144], [9.206, 4.886, 10.357], [2.011, 4.146, 6.531], [8.796, 1.237, 12.01], [1.316, 8.785, 8.028], [4.153, 4.334, 8.482], [2.497, 3.408, 11.821], [5.995, 3.208, 6.473], [0.04, 7.7, 6.018], [4.352, 5.691, 7.623], [9.521, 1.376, 14.513], [2.016, 9.94, 14.369], [7.597, 3.036, 6.368], [9.241, 5.176, 6.129], [2.921, 10.278, 9.483], [0.935, 3.115, 11.665], [7.327, 6.817, 11.47], [9.753, 3.099, 7.839], [6.702, 8.111, 12.162], [5.626, 4.54, 5.608], [3.855, 8.33, 7.923], [4.02, 8.399, 6.293], [4.667, 7.1, 5.557], [5.421, 1.825, 5.869], [1.115, 1.322, 8.049], [5.265, 9.771, 10.452], [2.792, 3.655, 7.884], [5.012, 0.698, 8.219], [2.661, 8.774, 8.945], [3.067, 4.83, 5.489], [4.9, 3.655, 12.298], [8.626, 5.834, 9.184], [7.418, 0.049, 18.603], [9.911, 6.997, 17.262], [2.048, 1.807, 24.544], [5.322, 3.108, 20.221], [3.685, 9.576, 20.287], [8.075, 5.551, 15.193], [7.298, 8.204, 24.117], [2.046, 5.618, 23.022], [0.297, 8.205, 24.12], [0.298, 2.954, 24.119], [7.298, 6.731, 22.729], [0.117, 2.846, 19.03], [0.297, 9.456, 22.535], [0.078, 4.437, 15.424], [0.298, 1.483, 22.73], [5.548, 7.059, 24.543], [0.298, 4.206, 22.537], [5.681, 6.377, 18.866], [9.045, 9.498, 24.491], [5.532, 5.632, 20.908], [1.895, 5.469, 20.848], [9.352, 10.184, 17.008], [9.046, 1.807, 24.543], [9.057, 0.191, 20.909], [3.798, 8.204, 24.121], [7.296, 1.482, 22.729], [2.004, 1.625, 19.064], [5.546, 5.618, 23.021], [7.276, 8.694, 16.209], [2.049, 0.286, 20.945], [3.912, 5.338, 18.759], [0.469, 0.302, 18.869], [2.047, 7.058, 24.546], [4.413, 8.292, 18.875], [5.546, 0.369, 23.019], [9.047, 7.057, 24.545], [4.134, 8.511, 15.702], [3.653, 0.415, 18.873], [3.795, 4.204, 22.538], [0.384, 9.517, 20.426], [7.297, 9.455, 22.534], [9.137, 1.36, 18.565], [3.795, 9.454, 22.536], [6.888, 2.249, 14.688], [2.045, 9.499, 24.494], [2.046, 0.369, 23.02], [0.297, 6.732, 22.73], [9.047, 0.369, 23.018], [5.547, 1.808, 24.544], [5.546, 4.25, 24.496], [5.575, 10.242, 20.873], [9.105, 5.035, 20.848], [7.297, 2.954, 24.12], [3.797, 1.482, 22.731], [6.961, 4.913, 18.662], [3.797, 6.731, 22.733], [7.295, 4.205, 22.536], [2.044, 4.249, 24.496], [7.198, 4.027, 20.399], [9.047, 5.618, 23.021], [7.411, 9.587, 20.332], [8.018, 2.436, 19.777], [6.958, 8.033, 18.979], [8.675, 8.5, 17.725], [3.808, 4.334, 20.461], [9.046, 4.247, 24.493], [1.945, 8.413, 19.95], [5.417, 8.907, 17.115], [5.548, 9.5, 24.493], [0.408, 4.187, 20.51], [9.858, 6.233, 15.473], [3.797, 2.954, 24.121], [1.613, 2.219, 15.301], [9.327, 8.536, 19.649], [6.977, 1.878, 10.462], [4.18, 10.078, 14.221], [10.292, 9.786, 13.0], [6.732, 2.266, 12.619], [8.249, 3.798, 12.804], [5.516, 6.798, 16.969], [5.416, 2.269, 17.784], [8.56, 3.429, 15.16], [5.532, 0.19, 16.108], [7.716, 0.429, 15.731], [2.296, 7.133, 17.793], [4.102, 8.66, 12.627], [2.263, 3.018, 20.452], [2.691, 2.461, 17.454], [8.383, 2.191, 16.925], [5.856, 6.683, 14.571]]}, "run_times": ["melt and quench of 2 cells with the learned potential PET-MAD, 64 runs (162 atoms): 2,030 to 5,521 s each on 4 vCPUs (AMD EPYC, Intel Xeon).", "r²SCAN relaxation in VASP, 128 runs (162 atoms): 865 to 6,816 s each on 16 vCPUs (AMD EPYC, Intel Xeon).", "HSE06 single point in VASP, 4 runs (162 atoms): 1,138 to 2,024 s each on 16 vCPUs (AMD EPYC, Intel Xeon)."]}